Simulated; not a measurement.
{"formula": "NaV3Cl8", "space_group": "R-3m", "property": "orbital make-up of the electronic states", "method": {"name": "r²SCAN+U+rVV10 (U = 1 eV on V), with Löwdin's projections of the states", "program": "our DFT code", "known_error": "In our tests on eleven compounds of Cr to Ni, VASP's U, which acts on other orbitals than our DFT code's, gave the d states 1 to 9 points more of the valence edge, in one made the lowest empty state another band's, and moved the d states' centre up by up to 0.4 eV and the anion's p down by up to 0.6 in the five where those were compared, while another choice of orbitals often changes a share by 10 to 60% of itself."}, "notes": ["Our DFT code projects the states on free atoms' orbitals, made orthogonal by Löwdin's method, and our own script averages over energy, so counts and shares are approximate.", "A shell's centre is the mean energy of the middle 80% of its filled states, over all its element's atoms, and its marks are the means around their 10% and 90% points. Its count includes its share of the bonds, so a formally empty shell has one too.", "Energies are from the Fermi level, and states are counted down to −17 eV. A shell may have gaps between its marks, so its centre is a mean and needn't be a level. Weight in a distant band can pull a mark far out, and the centre too.", "The U lowers the filled states of the shell that it acts on and raises the empty ones, so these figures depend on its size.", "Densities of states are of both spins, and are converged to about 5%, except beside narrow peaks and in dips. Those at the Fermi level are averaged over about 0.1 eV, so beside a steep edge they take in its tail.", "The rest of the states lies in shells that aren't named, such as most elements' outer s, or in no orbital, as between the atoms. Most metals' empty p shells aren't projected on, so their neighbours' counts and shares take in part of that weight.", "The remaining notes are on the crystal's structure and ground state.", "r²SCAN+U+rVV10 can choose the wrong magnetic order, or give one to a crystal that really has none."], "caution": "The crystal's structure or ground state is in some doubt; see the notes after the results.", "structure": {"cell": {"a": 7.345, "c": 17.17}, "sites": [["Na", "3a", 0, 0, 0], ["V", "9e", 0.5, 0, 0], ["Cl", "6c", 0, 0, 0.2533], ["Cl", "18h", 0.1541, 0.8459, 0.5888]], "relaxed_in": "r²SCAN+U+rVV10 (U = 1 eV on V)", "starting_structure": "a calculated one from the Alexandria database"}, "values": {"filled_shells": {"V 3d": {"electrons_per_atom": 3.5, "centre_eV": -1.67, "lower_mark_eV": -4.9, "upper_mark_eV": -0.3}, "Cl 3p": {"electrons_per_atom": 5.5, "centre_eV": -3.8, "lower_mark_eV": -5.1, "upper_mark_eV": -2.5}}, "states_at_the_fermi_level_per_eV_per_atom": 0.24, "mean_states_per_eV_per_atom_in_ranges_from_the_fermi_level": {"−1.5 to 0 eV": 0.44, "−0.3 to 0 eV": 0.44, "0 to 0.3 eV": 0.28, "0 to 1.5 eV": 0.056}, "shares_at_the_fermi_level_percent": {"V 3d": 82, "Cl 3p": 17, "the rest": 1}, "states_at_the_fermi_level_per_eV_per_atom_of_its_element": {"V 3d": 0.8, "Cl 3p": 0.06}}, "ground_state": {"method": "r²SCAN+U+rVV10", "program": "our DFT code", "energy_above_hull_meV_per_atom": 17, "magnetic_order": "ferromagnetic", "kind_of_order_is_decided_in_this_method": false}, "notes_on_the_results": {"notes": ["Within 1.5 eV of the Fermi level the density of states, per eV and atom and averaged over about 0.1 eV, is highest (1.40) at −0.70 eV. It stays above half of that from −0.88 to −0.58 eV. Within 1.5 eV of the Fermi level it is lowest (0.000) at +1.40 eV.", "The remaining notes are on the crystal's structure and ground state.", "The crystal's relaxation began in space group C2/m with 12 atoms in the primitive cell, and ended within 0.03 Å of the higher symmetry of space group R-3m.", "The magnetic order is undecided, since the lowest states are too close to rank with confidence.", "The electrons with a U may settle in several states, and this is the lowest that a search found in this cell.", "The ground state's Fermi level lies about 0.2 eV below a gap of about 2.3 eV, with 1 hole between them for every 12 atoms.", "The crystal comes out as a metal with its U, which suits insulators: a U favours moments, and an order of charges or orbitals that would open a gap can be missed."]}, "run_times": {"this_property": ["Our DFT code, r²SCAN+U+rVV10 single point with density of states (12 atoms, 6×6×6 k-mesh, 11×11×11 k-mesh for the density of states, spin-polarised): 2.2 min on 16 vCPUs (Intel Xeon)."]}}